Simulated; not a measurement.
{"material": "amorphous B₀.₅Si₀.₅N₁.₁₇ on SiGe", "family": "amorphous insulators on silicon, germanium and other cubic channels", "design": {"channel": "SiGe", "host": "Si", "guest": "B", "share": 0.5, "nitrogen": 1}, "what": "one cell of amorphous B₀.₅Si₀.₅N₁.₁₇", "formula": "B33N77Si33", "method": "Quenched from the melt with the learned potential PET-MAD, which also gave the vibrations, and relaxed with its cell in r²SCAN (our DFT code). The gap with vibrations is from one snapshot, so its difference from the gap at rest is noisy. A gap is at Γ. It passes over one filled level for every 20 anions, and up to as many empty ones that are spread over fewer than ten atoms. The optical permittivity is from r²SCAN in VASP.", "check_against_measurements": {"summary": "This method failed its check, against internal photoemission from one group on 12 channels and photoemission from seven groups on silicon. Between channels, a change in the insulator's conduction edge over the channel's valence edge was 0.68 eV off (root mean square), where 0.5 was allowed and predicting no change gives 0.70. A change of insulator was 0.69 eV off for electrons, against 0.64, and 0.87 for holes, against 0.92. Without silica, both were about twice as far off as predicting no change. Against internal photoemission, the conduction edges of insulators other than silica lay 0.5 eV too low on silicon, on average, and 0.5 eV too high on germanium. Barriers for holes were 0.7 eV too high on average, and Al₂O₃'s and HfO₂'s on silicon 0.9 to 2.3 eV too high. Nine of the alloy channels weren't compared, SiGe among them. The channel's gap, which the barrier for electrons subtracts, is unchecked, as are the density, the permittivity and the bonds.", "properties": {}}, "caveats": ["By our own rule, a cell is partly crystallised if its cations' strongest Bragg peak is over half a perfect crystal's. Glassy ones have 0.15 to 0.4 of it, and some lie between.", "The hybrid's gaps of these glasses can miss those of real films by about 2 eV either way. Silica's is 9.9 eV against a measured 8.9 (Afanas'ev and Stesmans, 2000)."], "quench_ps": 13.8, "partly_crystallised": false, "density_g_cm3": 2.504, "optical_permittivity_zz": 3.731, "gap_ev": {"r2scan": 3.754, "hse06": 4.595, "dielectric_dependent_pbe0": 5.517, "dielectric_dependent_pbe0_with_vibrations": 4.712}, "cations": {"B": {"anions_around": 3.0, "median_bond_angstrom": 1.462}, "Si": {"anions_around": 3.97, "median_bond_angstrom": 1.733}}, "largest_force_left_ev_angstrom": 0.03, "structure_from_learned_potential": {"lattice_angstrom": [[11.619, 0.0, 0.0], [0.0, 11.619, 0.0], [0.0, 0.0, 11.619]], "sites_fractional": [["N", 0.572, 0.5284, 0.7509], ["N", 0.8459, 0.4823, 0.6449], ["N", 0.1506, 0.4134, 0.6721], ["B", 0.2744, 0.2343, 0.4638], ["N", 0.6372, 0.8685, 0.9714], ["N", 0.2219, 0.0316, 0.1447], ["B", 0.8375, 0.2557, 0.4927], ["N", 0.2568, 0.6885, 0.4707], ["N", 0.198, 0.3061, 0.8614], ["B", 0.5851, 0.1807, 0.4496], ["N", 0.9189, 0.7086, 0.9578], ["N", 0.4669, 0.3416, 0.1237], ["N", 0.3776, 0.934, 0.6098], ["B", 0.9106, 0.7571, 0.5566], ["N", 0.9303, 0.0217, 0.7574], ["N", 0.1363, 0.6661, 0.053], ["B", 0.6599, 0.5928, 0.8259], ["Si", 0.4495, 0.2749, 0.9873], ["B", 0.1601, 0.8277, 0.8849], ["N", 0.8543, 0.3576, 0.8023], ["N", 0.6068, 0.7023, 0.8051], ["Si", 0.2868, 0.4224, 0.8971], ["B", 0.836, 0.6164, 0.9856], ["B", 0.8703, 0.289, 0.897], ["Si", 0.5585, 0.3077, 0.2444], ["N", 0.9537, 0.5545, 0.2958], ["N", 0.4454, 0.7037, 0.6504], ["N", 0.6644, 0.8902, 0.3607], ["B", 0.0062, 0.8217, 0.2981], ["B", 0.6122, 0.9981, 0.3865], ["Si", 0.3872, 0.7065, 0.1691], ["N", 0.3406, 0.1762, 0.5653], ["B", 0.7273, 0.6287, 0.3784], ["N", 0.8543, 0.1166, 0.2249], ["B", 0.4462, 0.2401, 0.5918], ["B", 0.6976, 0.9661, 0.0243], ["N", 0.1235, 0.6478, 0.6389], ["Si", 0.5104, 0.3973, 0.7537], ["N", 0.0888, 0.7452, 0.8237], ["Si", 0.1097, 0.642, 0.4905], ["Si", 0.352, 0.0497, 0.084], ["N", 0.0239, 0.3474, 0.3006], ["N", 0.0623, 0.09, 0.3159], ["B", 0.6158, 0.1912, 0.8414], ["N", 0.7935, 0.0266, 0.9823], ["N", 0.4311, 0.5663, 0.2214], ["B", 0.5811, 0.1041, 0.1575], ["B", 0.2126, 0.1944, 0.9174], ["Si", 0.8738, 0.8996, 0.6767], ["N", 0.0438, 0.78, 0.1884], ["Si", 0.8701, 0.5047, 0.7921], ["N", 0.609, 0.2932, 0.7735], ["N", 0.9922, 0.0333, 0.1152], ["N", 0.2871, 0.1595, 0.3502], ["Si", 0.5228, 0.5382, 0.3423], ["N", 0.6263, 0.997, 0.123], ["Si", 0.0583, 0.1749, 0.585], ["B", 0.9983, 0.6735, 0.8676], ["N", 0.2776, 0.8359, 0.8695], ["N", 0.3312, 0.1681, 0.9716], ["N", 0.616, 0.4276, 0.3069], ["Si", 0.2524, 0.6211, 0.9777], ["N", 0.4253, 0.375, 0.8795], ["Si", 0.218, 0.7848, 0.3667], ["Si", 0.1108, 0.0106, 0.0411], ["Si", 0.4243, 0.129, 0.321], ["Si", 0.878, 0.1146, 0.0751], ["B", 0.8435, 0.5405, 0.5351], ["Si", 0.0239, 0.7699, 0.0428], ["N", 0.6483, 0.2066, 0.1894], ["N", 0.1432, 0.2484, 0.4885], ["N", 0.922, 0.915, 0.3059], ["Si", 0.0613, 0.0886, 0.7798], ["Si", 0.2898, 0.0652, 0.6472], ["Si", 0.2007, 0.0505, 0.2979], ["B", 0.7194, 0.4127, 0.3824], ["Si", 0.0385, 0.2257, 0.3687], ["N", 0.8349, 0.8544, 0.5324], ["Si", 0.6724, 0.2107, 0.6677], ["Si", 0.3895, 0.9189, 0.4524], ["N", 0.9697, 0.7902, 0.6587], ["N", 0.0725, 0.7617, 0.3944], ["N", 0.143, 0.0552, 0.6513], ["B", 0.0293, 0.4581, 0.3435], ["N", 0.241, 0.5511, 0.8438], ["N", 0.0497, 0.2286, 0.7236], ["N", 0.5056, 0.2409, 0.3677], ["N", 0.0919, 0.8818, 0.9764], ["N", 0.8406, 0.5656, 0.0949], ["N", 0.7612, 0.5182, 0.4398], ["B", 0.8297, 0.3624, 0.6786], ["N", 0.4444, 0.3641, 0.6234], ["N", 0.2548, 0.7337, 0.2311], ["Si", 0.5361, 0.8866, 0.0813], ["N", 0.9254, 0.6388, 0.505], ["B", 0.8976, 0.557, 0.1897], ["B", 0.4165, 0.1208, 0.8787], ["N", 0.2882, 0.4808, 0.0372], ["B", 0.4434, 0.8251, 0.6732], ["B", 0.9103, 0.6405, 0.3757], ["N", 0.3865, 0.0722, 0.7692], ["N", 0.9436, 0.1954, 0.4871], ["N", 0.5267, 0.1625, 0.9256], ["B", 0.9588, 0.0353, 0.2459], ["N", 0.4528, 0.1071, 0.1755], ["N", 0.6124, 0.6522, 0.3492], ["N", 0.8898, 0.2309, 0.9885], ["N", 0.4847, 0.0111, 0.3918], ["N", 0.7631, 0.8933, 0.7744], ["B", 0.4483, 0.9817, 0.7148], ["Si", 0.3959, 0.668, 0.5091], ["N", 0.0015, 0.5575, 0.8201], ["B", 0.0685, 0.736, 0.7022], ["N", 0.4077, 0.929, 0.0207], ["N", 0.6981, 0.1182, 0.7835], ["N", 0.7702, 0.5702, 0.8795], ["N", 0.7743, 0.2999, 0.3892], ["B", 0.1305, 0.3162, 0.7527], ["N", 0.451, 0.786, 0.4308], ["N", 0.8133, 0.7128, 0.3461], ["N", 0.5215, 0.8917, 0.7438], ["B", 0.5291, 0.6452, 0.7259], ["Si", 0.3915, 0.464, 0.1314], ["Si", 0.8095, 0.8589, 0.3836], ["N", 0.1318, 0.1001, 0.9134], ["N", 0.7879, 0.272, 0.6074], ["B", 0.1521, 0.7176, 0.1651], ["N", 0.5015, 0.7973, 0.1948], ["N", 0.3653, 0.7112, 0.0211], ["N", 0.4488, 0.5328, 0.4722], ["Si", 0.1704, 0.3968, 0.5205], ["Si", 0.5622, 0.7876, 0.3312], ["Si", 0.75, 0.1789, 0.2981], ["Si", 0.8006, 0.0245, 0.8346], ["Si", 0.6373, 0.8405, 0.8266], ["B", 0.3473, 0.829, 0.9659], ["N", 0.2582, 0.9288, 0.38], ["N", 0.0979, 0.4992, 0.4448], ["N", 0.6761, 0.1025, 0.404], ["N", 0.3045, 0.3667, 0.4632], ["Si", 0.1326, 0.5448, 0.7414], ["N", 0.5619, 0.1861, 0.5716], ["B", 0.3992, 0.4229, 0.5197]]}, "structure_after_r2scan": {"lattice_angstrom": [[11.85, -0.007, -0.144], [-0.007, 11.696, 0.053], [-0.144, 0.053, 11.302]], "sites_fractional": [["N", 0.5717, 0.5281, 0.7519], ["N", 0.8484, 0.4754, 0.6401], ["N", 0.1483, 0.4125, 0.6676], ["B", 0.2754, 0.2346, 0.4633], ["N", 0.6376, 0.8693, 0.9742], ["N", 0.2231, 0.0305, 0.1447], ["B", 0.837, 0.256, 0.4912], ["N", 0.2614, 0.6883, 0.4712], ["N", 0.1984, 0.3064, 0.8614], ["B", 0.5841, 0.1781, 0.4542], ["N", 0.9218, 0.7083, 0.9515], ["N", 0.4634, 0.3428, 0.1268], ["N", 0.3746, 0.9316, 0.6133], ["B", 0.9094, 0.7521, 0.5588], ["N", 0.9286, 0.0208, 0.7589], ["N", 0.136, 0.6663, 0.0527], ["B", 0.6639, 0.5919, 0.8203], ["Si", 0.4467, 0.2744, 0.9893], ["B", 0.1575, 0.8318, 0.8814], ["N", 0.8556, 0.3565, 0.8051], ["N", 0.6108, 0.7014, 0.8062], ["Si", 0.2875, 0.4221, 0.8945], ["B", 0.8371, 0.6206, 0.9778], ["B", 0.8711, 0.2873, 0.9016], ["Si", 0.5575, 0.3068, 0.2465], ["N", 0.9515, 0.5565, 0.2927], ["N", 0.442, 0.7027, 0.6576], ["N", 0.6639, 0.8904, 0.3626], ["B", 0.0095, 0.8216, 0.2987], ["B", 0.6128, 0.9975, 0.3905], ["Si", 0.3857, 0.7099, 0.1661], ["N", 0.3398, 0.1756, 0.5686], ["B", 0.7262, 0.6289, 0.3739], ["N", 0.855, 0.1137, 0.2318], ["B", 0.4461, 0.2361, 0.5945], ["B", 0.6968, 0.9662, 0.0295], ["N", 0.1225, 0.6483, 0.635], ["Si", 0.513, 0.3961, 0.7549], ["N", 0.0973, 0.7359, 0.8269], ["Si", 0.1179, 0.6431, 0.4845], ["Si", 0.3511, 0.0486, 0.084], ["N", 0.023, 0.3505, 0.292], ["N", 0.0649, 0.0897, 0.3203], ["B", 0.616, 0.1914, 0.8486], ["N", 0.7936, 0.0226, 0.9891], ["N", 0.4314, 0.5702, 0.2204], ["B", 0.5784, 0.1054, 0.1574], ["B", 0.213, 0.1952, 0.9179], ["Si", 0.875, 0.8955, 0.6802], ["N", 0.0479, 0.783, 0.1875], ["Si", 0.874, 0.5016, 0.7891], ["N", 0.6127, 0.2948, 0.7798], ["N", 0.9937, 0.0326, 0.1179], ["N", 0.2891, 0.1604, 0.3485], ["Si", 0.5233, 0.54, 0.3444], ["N", 0.6233, 0.9992, 0.1253], ["Si", 0.0599, 0.1773, 0.581], ["B", 0.0014, 0.6692, 0.8659], ["N", 0.2704, 0.8549, 0.8644], ["N", 0.3313, 0.1683, 0.9713], ["N", 0.6117, 0.4287, 0.3076], ["Si", 0.2487, 0.6208, 0.9749], ["N", 0.4238, 0.375, 0.8784], ["Si", 0.2212, 0.7882, 0.3677], ["Si", 0.1095, 0.0111, 0.0418], ["Si", 0.4247, 0.1289, 0.3234], ["Si", 0.8786, 0.1102, 0.0801], ["B", 0.8441, 0.5386, 0.5309], ["Si", 0.0255, 0.771, 0.0383], ["N", 0.6454, 0.2073, 0.1886], ["N", 0.145, 0.2496, 0.4844], ["N", 0.9236, 0.9115, 0.3076], ["Si", 0.059, 0.0897, 0.7802], ["Si", 0.288, 0.0638, 0.65], ["Si", 0.2018, 0.052, 0.2997], ["B", 0.7171, 0.4128, 0.3798], ["Si", 0.0373, 0.2287, 0.3624], ["N", 0.8363, 0.8497, 0.5327], ["Si", 0.6723, 0.2108, 0.6719], ["Si", 0.3921, 0.9188, 0.4549], ["N", 0.9692, 0.7861, 0.6645], ["N", 0.0787, 0.7639, 0.3966], ["N", 0.142, 0.0581, 0.6517], ["B", 0.0287, 0.4605, 0.3365], ["N", 0.2411, 0.5497, 0.8389], ["N", 0.0477, 0.2298, 0.7224], ["N", 0.506, 0.2398, 0.3708], ["N", 0.0888, 0.8848, 0.9712], ["N", 0.8313, 0.5697, 0.0899], ["N", 0.7615, 0.5178, 0.4342], ["B", 0.8299, 0.3575, 0.6783], ["N", 0.4483, 0.3604, 0.6216], ["N", 0.2575, 0.7387, 0.2299], ["Si", 0.5352, 0.8894, 0.0802], ["N", 0.9212, 0.6374, 0.5042], ["B", 0.8933, 0.559, 0.1847], ["B", 0.4174, 0.1205, 0.8822], ["N", 0.2876, 0.4819, 0.0371], ["B", 0.4419, 0.8235, 0.6783], ["B", 0.9048, 0.639, 0.3732], ["N", 0.3884, 0.0705, 0.7719], ["N", 0.9443, 0.2019, 0.4834], ["N", 0.525, 0.1651, 0.93], ["B", 0.9604, 0.0317, 0.2517], ["N", 0.4526, 0.1075, 0.1755], ["N", 0.6113, 0.6534, 0.3537], ["N", 0.8911, 0.2271, 0.9943], ["N", 0.4869, 0.0104, 0.3965], ["N", 0.7626, 0.8937, 0.7739], ["B", 0.447, 0.9799, 0.718], ["Si", 0.3977, 0.6682, 0.5113], ["N", 0.0037, 0.5543, 0.8183], ["B", 0.0703, 0.7335, 0.7023], ["N", 0.4083, 0.9318, 0.0175], ["N", 0.6969, 0.1179, 0.7911], ["N", 0.7755, 0.5724, 0.8691], ["N", 0.7725, 0.3012, 0.386], ["B", 0.1285, 0.3162, 0.7509], ["N", 0.4528, 0.7866, 0.4337], ["N", 0.8098, 0.7114, 0.3385], ["N", 0.5214, 0.8907, 0.7464], ["B", 0.5282, 0.6447, 0.7308], ["Si", 0.3905, 0.4652, 0.1336], ["Si", 0.8083, 0.856, 0.3805], ["N", 0.1319, 0.1029, 0.9157], ["N", 0.7875, 0.266, 0.6082], ["B", 0.1542, 0.7198, 0.1649], ["N", 0.4998, 0.7982, 0.1939], ["N", 0.3584, 0.7154, 0.0142], ["N", 0.448, 0.5332, 0.4745], ["Si", 0.1727, 0.3971, 0.5137], ["Si", 0.5619, 0.7883, 0.3341], ["Si", 0.7487, 0.1771, 0.2988], ["Si", 0.8001, 0.0236, 0.8374], ["Si", 0.6393, 0.8395, 0.8267], ["B", 0.3427, 0.8363, 0.9593], ["N", 0.2615, 0.9303, 0.3817], ["N", 0.1024, 0.5023, 0.4365], ["N", 0.6741, 0.1025, 0.4083], ["N", 0.3047, 0.3668, 0.4605], ["Si", 0.1307, 0.5429, 0.7377], ["N", 0.5596, 0.182, 0.5778], ["B", 0.4001, 0.4213, 0.5188]]}, "run_times": ["r²SCAN and HSE06 on the channel's crystal in our DFT code (8 atoms): 40 s on 16 vCPUs (AMD EPYC).", "melt, quench and vibrations of the glass with PET-MAD, 6 runs (143 atoms): 3,336 to 3,526 s each on 4 vCPUs (AMD EPYC).", "r²SCAN relaxation of the glass in our DFT code, 5 runs (143 atoms): 139 to 373 s each on 16 vCPUs (AMD EPYC, Intel Xeon).", "levels of the glass in our DFT code, once with HSE06 and twice with dielectric-dependent PBE0, 5 runs (143 atoms): 157 to 304 s each on 16 vCPUs (AMD EPYC).", "r²SCAN relaxation of the glass in our DFT code, with no result: 268 s on 16 vCPUs (AMD EPYC).", "melt and quench of the insulator on the channel with PET-MAD, 10 runs (272 atoms): 706 to 1,615 s each on 16 vCPUs (AMD EPYC, Intel Xeon).", "r²SCAN relaxation of the stack in our DFT code, 10 runs (272 atoms): 162 to 262 s each on 16 vCPUs (AMD EPYC, Intel Xeon)."]}